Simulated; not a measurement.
{"formula": "Ba2SrGa2O6", "space_group": "I4/mmm", "property": "refractive index and optical absorption", "method": {"name": "r²SCAN by independent particles, moved to HSE06's gap, without excitons, local fields, phonons or spin–orbit coupling", "program": "dft", "known_error": "In our tests on 54 crystals with direct gaps over 1.2 eV, it missed the refractive index measured below the gap by 3% on average, while Abbe numbers were about a quarter too high, and absorption near the edge was often only half the measured."}, "notes": ["The onsets share the error of HSE06's gap. In our tests on 31 oxides and halides of Zn, Cd, Ga, In, Ge, Sn or Sb, HSE06's gap was nearly always narrower than the measured one, by 0.55 eV on average.", "The remaining notes are on the crystal's structure and ground state.", "The gap in r²SCAN is typically 20 to 30% too narrow, by our tests."], "values": {"refractive_index_at_long_wavelengths": 1.96, "electronic_permittivity": 3.84, "refractive_index_at_589_nm": 2.01, "refractive_index_at_589_nm_by_polarisation": {"across c": 2.04, "along c": 1.96}, "birefringence_at_long_wavelengths": 0.061, "birefringence_at_589_nm": 0.079, "abbe_number": 22, "onset_of_direct_absorption_at_1_per_μm_eV": 3.23, "onset_above_band_gap_eV": 0.58, "onset_of_direct_absorption_at_10_per_μm_eV": 4.73, "direct_absorption_at_589_nm_per_μm": 0, "efficiency_of_an_ideal_solar_cell_0.5_μm_thick_by_direct_absorption_percent": 2.1}, "structure": {"cell": {"a": 3.93, "c": 20.93}, "sites": [["Ba", "4e", 0, 0, 0.1798], ["Sr", "2a", 0, 0, 0], ["Ga", "4e", 0, 0, 0.401], ["O", "4e", 0, 0, 0.3111], ["O", "8g", 0, 0.5, 0.0804]], "relaxed_in": "r²SCAN", "starting_structure": "a calculated one from the Open Quantum Materials Database"}, "ground_state": {"method": "r²SCAN", "program": "dft", "energy_above_hull_meV_per_atom": 47, "magnetic_order": "none"}, "notes_on_the_results": {"notes": ["Every transition is moved up by 0.99 eV, which makes the least direct gap 3.23 eV, as in HSE06. The band gap in HSE06 is 2.65 eV, and without phonons nothing is absorbed between the two.", "The transition across r²SCAN's least direct gap, at Γ, is allowed: its Kane energy 2|p|²/m is 2.83 eV, as a mean over polarisations (4.2 across c and 0.00 along c). That is summed over the 2 transitions within about 0.03 eV of the lowest.", "Some polarisation reaches 1 per μm at 3.23 eV, and at 3.64 eV all of them do, a spread of 0.41 eV. By axis, it is first reached at 3.23 eV across c and 3.64 eV along c.", "Up to 10 eV, the mean ε₂, smoothed by 0.1 eV, has peaks of 0.78 at 3.8 eV and 4.9 at 8.6 eV.", "Sunlight (AM1.5G) offers 4.5 mA/cm² above the band gap of 2.65 eV, of which a film 500 nm thick on a mirror, with no reflection at its front, absorbs 1.0 by direct transitions. With only the radiative loss of a perfect absorber with that gap, a film's efficiency would be 2.1%. With so indirect a gap a real film also absorbs with a phonon's help, as silicon does, and could be far more efficient."]}, "run_times": {"this_property": ["HSE06 single point with band energies (11 atoms, 64 k-points, bands at 1 k-point): 18 s on 16 vCPUs (AMD EPYC).", "r²SCAN single point with independent-particle optics, 2 runs (11 atoms, 100 k-points): 10 s (1 k-point for the optics, 32 empty bands) and 3.4 min (50 empty bands, k·p interpolation between the k-points) on 4 vCPUs (AMD EPYC).", "Together these used 19 vCPU-minutes."]}}